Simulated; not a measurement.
{"reaction": "[Ga(H₂O)₆]³⁺ + C₂H₆O₂ ⇌ [Ga(C₂H₆O₂)(H₂O)₄]³⁺ + 2 H₂O", "what": "Binding of C₂H₆O₂, to give Ga(III) with 1 × ethylene glycol, at a net charge of +3", "ligand": {"name": "ethylene glycol", "as_a_neutral_molecule": "C₂H₆O₂", "SMILES_without_its_movable_protons,_and_with_its_donors_numbered": "[O-:1]CC[O-:2]"}, "about": "An equilibrium in water at 25 °C and infinite dilution, of the sort that decides what wet etches, cleans and polishes dissolve and keep in solution. A complex here has one central atom, and is given in its lowest form found, with whatever number of bound waters that has. Ions and ligands are crossed to fill series, so many of these species would really precipitate, polymerise or react further, or form too slowly to be seen, and none of that is considered.", "series": ["Binding of C₂H₆O₂, to give M(III) with 1 × ethylene glycol, at a net charge of +3", "Binding of L, with a charge of 0, to give Ga(III) with 1 × L, at a net charge of +3", "Binding of C₂H₆O₂, to give Ga(III) with n × ethylene glycol, at a net charge of +3"], "method": {"solvent": "There are two models of the water, both inside a continuum. The fuller one gives each solute 12 explicit outer waters, beyond any that are bound to its centre. The other has no outer waters. The continuum has no hydrogen bonds, and hydrates small or highly charged ions too weakly, so without outer waters a reaction that neutralises charge is often too favourable by many powers of ten.", "structures": "The learned potential OrbMol-v2, with a cheap continuum and corrections from DFT, searched the number of bound waters, the donors, the protons' places, the shape and the conformation. The lowest forms were then relaxed in B3LYP-D4 by PySCF, in C-PCM water with SMD's radii, with def2-SVP on H to F, def2-TZVP on heavier atoms (less the main groups' f functions), and diffuse functions on N, chalcogens and halogens. They were ranked by their free energy in ωB97M-V, the main method, less 8 kJ/mol for each bound water, which is our estimate of its gain from outer waters. The lowest was given outer waters, as were any close second and any likely form with one or two more bound waters, which may last only among outer ones. The lowest of those was then taken, by that method and the potential's vibrations, or by DFT's own where those were in doubt. It's used in every method. The model with no outer waters uses the form from which that cluster was begun, which needn't be its own lowest. Except under its clusters, a species is described below as it is with no outer waters.", "outer_waters": "The learned potential searched about 250 arrangements of the outer waters on that form, and B3LYP-D4 relaxed the whole of the likeliest cluster in which the solute keeps its protons and ligands. Its vibrations are from one-sided differences of DFT's forces, less the potential's estimate of their anharmonic error. A solute X has the chemical potential of X(H₂O)₁₂, less that of (H₂O)₁₂ at a twelfth of the liquid's concentration. One minimum so stands for the liquid's many arrangements. Bound waters may come off as it relaxes, which leaves more than 12 outer ones, and those further ones are subtracted at water's own chemical potential. The solute's conformation isn't searched again among the waters, so it may keep an inner hydrogen bond that they would really open. A free ligand, or an ion with only water's ligands, usually has the mean of two or three independent searches. Any CCSD(T) value with outer waters is ωB97M-V's, plus what CCSD(T) changes in the reaction without them, in which each proton is for this counted as H₃O⁺ less H₂O. There is none if a species has another form among the waters.", "free_energies": "All methods share the terms for nuclear motion: a rigid rotor with B3LYP-D4's unscaled harmonic vibrations, from differences of its forces, with Grimme's free-rotor entropy for modes under about 100 cm⁻¹. Small imaginary wavenumbers, which waters' nearly free turns often give, count as real. The terms include the spin's multiplicity and the symmetry number, which for a complex and its clusters is that of its donors on the nearest ideal polyhedron, halved if it's chiral and its ligand isn't. A linear complex has the whole molecule's, if that is larger. Other forms, conformers and orbital degeneracy aren't counted. Solutes are at 1 mol/L, and water is the pure liquid.", "energies": "Final energies are single points by PySCF, in the def2-TZVPD basis with density fitting, in SMD's continuum of water at 25 °C, with SMD18's radii for Br and I and at least 2 Å for each metal. Elements past Kr have def2's scalar-relativistic core potentials, and there is no other relativity, no spin–orbit coupling and no counterpoise correction. The second continuum is C-PCM, with 1.2 times the van der Waals radii (1.32 Å for H, and at least 2.4 Å for metals) and no surface tensions. The values in a vacuum are on the same structures. There most ions with two or more negative charges don't bind their last electrons, which only the basis holds in. CCSD(T) is a composite estimate of its basis limit in a vacuum, with ωB97M-V's solvation energy added: Hartree–Fock in quadruple zeta, MP2's correlation extrapolated from triple and quadruple zeta (both by PySCF), and Psi4's DLPNO-CCSD(T) less its local MP2 in triple zeta, with its normal cut-offs, but for a tight one on pairs and looser ones on triples. The bases are jun-cc-pV(n+d)Z for H, B to F and Al to Cl, cc-pwCVnZ for the d block, and aug-cc-pwCVnZ less its highest diffuse shell for the heavier p block, with core potentials from Cu on. The d block's outer cores and the heavier p block's d shells are correlated, and other cores are frozen. On 14 small reactions of ours, the local approximation was 0.014 eV (0.6% of their mean size) from canonical CCSD(T) on average, and at most 0.04 eV (3%), and bound every complex a little too weakly.", "water": "With outer waters, a water molecule's chemical potential is the step from (H₂O)₁₂ to (H₂O)₁₃, by the means of about 16 searches of each. Without them, it's that of one molecule in the continuum, at 55.34 mol/L.", "properties": "Charges, spins and Wiberg's bond orders are of ωB97M-V's orbitals in SMD, in intrinsic atomic orbitals that are built on the free atoms' Hartree–Fock orbitals. The frontier levels are that calculation's too, where the lowest empty one is often a diffuse state, and the dipole is about the centre of mass.", "tests": "Of 464 species that were searched again with twice the starts, 13 came out over 14 kJ/mol lower with outer waters, which is 2.5 powers of ten in a constant, and 13 as much higher. The largest fall was 25 kJ/mol. Of 925 searches of outer waters on ions that had several, 1 ended over 25 kJ/mol above their middle one, or the lower of two. Such a stray is left out, but wouldn't be noticed in a complex with a ligand, which nearly always has only one. In 189 reactions with no outer waters, ωB97M-V/def2-QZVPPD was 2.9 kJ/mol from the main method on average (4.2% of their free energies' mean size). In 189 reactions with no outer waters, ωB97M-V by Psi4 was 0.9 kJ/mol from the main method on average (1.3% of their free energies' mean size).", "runs": "The runs below include those on rival forms, whose warnings needn't apply to the forms that are used."}, "results": [{"model": "with 12 outer waters", "equation": "[Ga(H₂O)₆]³⁺ + C₂H₆O₂ ⇌ [Ga(C₂H₆O₂)(H₂O)₄]³⁺ + 2 H₂O", "known_error": "Against 553 binding constants that were measured, or follow from measured constants, ωB97M-V's values with 12 outer waters were 2.5 powers of ten off on average (50% of their mean size), with a mean error of +1.8. The other methods' average misses were: PBE0-D3(BJ) 3.3, r²SCAN-D4 2.9, CCSD(T) 2.5 (on 131). Between like-charged cases that differ only in the ion or the ligand, the 2741 changes were off by 67% of their measured mean size, and 92% of the 1754 of a power of ten or more had the right sign. Within one oxidation state, the 2708 changes were off by 67% of their measured mean size, and 92% of the 1736 of a power of ten or more had the right sign. The check of ωB97M-V, whose marks were 2 powers of ten, 50% and 85%, was missed. For the 172 with a ligand that we class, like this one, as binding by two donors, the mean error was +2.3, with a standard deviation of 1.8. For the 7 with this ion, the mean error was +3.3, with a standard deviation of 3.2. Too few have this case's charges or this ligand to give an error for those.", "scatter": "Independent searches of one solute's outer waters scatter by about 6 kJ/mol, which here is a standard deviation of about 1.3 in the value.", "log₁₀ K of binding": {"ωB97M-V": -1.0, "PBE0-D3(BJ)": 0.3, "r²SCAN-D4": -0.2, "CCSD(T)": -0.2}, "agreement": "The 4 methods differ in sign, and span 1.3, or 130% of ωB97M-V's value. They share the structures and the model of the water, whose errors aren't in that spread."}, {"model": "with no outer waters", "equation": "[Ga(H₂O)₆]³⁺ + C₂H₆O₂ ⇌ [Ga(C₂H₆O₂)(H₂O)₄]³⁺ + 2 H₂O", "known_error": "Against 553 binding constants that were measured, or follow from measured constants, ωB97M-V's values with no outer waters were 9.3 powers of ten off on average (185% of their mean size), with a mean error of +9.3. The other methods' average misses were: PBE0-D3(BJ) 10.0, r²SCAN-D4 10.1, LC-ωPBE-D3(BJ) 10.4, CCSD(T) 9.1 (on 188). Between like-charged cases that differ only in the ion or the ligand, the 2741 changes were off by 121% of their measured mean size, and 93% of the 1754 of a power of ten or more had the right sign. Within one oxidation state, the 2708 changes were off by 120% of their measured mean size, and 93% of the 1736 of a power of ten or more had the right sign. The check of ωB97M-V, whose marks were 2 powers of ten, 50% and 85%, was missed. For the 172 with a ligand that we class, like this one, as binding by two donors, the mean error was +9.8, with a standard deviation of 4.6. For the 7 with this ion, the mean error was +16.2, with a standard deviation of 8.6. Too few have this case's charges or this ligand to give an error for those.", "log₁₀ K of binding": {"ωB97M-V": -0.3, "PBE0-D3(BJ)": -0.7, "r²SCAN-D4": -1.0, "LC-ωPBE-D3(BJ)": 0.3, "CCSD(T)": 0.5}, "agreement": "The 5 methods differ in sign, and span 1.5. They share the structures and the model of the water, whose errors aren't in that spread.", "in_another_continuum": {"ωB97M-V in C-PCM": -0.1}}], "free_energy's_parts_kJ_per_mol": {"ωB97M-V energy in a vacuum": -47.8, "ωB97M-V SMD solvation": 59.1, "B3LYP-D4 nuclear motion, with spin and symmetry": -9.5, "total with no outer waters": 1.9, "ωB97M-V change to the model with outer waters": 3.6, "total with 12 outer waters": 5.5}, "species": [{"species": "[Ga(H₂O)₆]³⁺", "spin": "singlet", "coordination_number": 6, "shape": "octahedral", "bonds_to_the_centre": [{"donor": "H₂O", "B3LYP-D4_lengths_Å": [1.991, 1.992, 1.993, 1.997, 1.997, 1.997], "ωB97M-V_bond_orders": [0.4, 0.4, 0.4, 0.41, 0.41, 0.41]}], "ωB97M-V_charges_e": {"Ga": 1.45, "H₂O, on average": 0.26}, "most_positive_proton": {"on": "O", "ωB97M-V_charge_e": 0.459, "B3LYP-D4_bond_length_Å": 0.974}, "ωB97M-V_levels_eV": {"highest filled": -13.334, "lowest empty": 0.024}, "ωB97M-V_dipole_D": 5.44, "ωB97M-V_SMD_solvation_energy_kJ_per_mol": -2002.0, "CCSD_T1_diagnostic": 0.0099, "B3LYP-D4_zero_point_energy_kJ_per_mol": 399.4, "symmetry_number": 24, "searched": {"relaxations by the learned potential": 264, "constitutions ranked by DFT": 7, "forms that DFT began to relax": 4}, "its_clusters_with_outer_waters": [{"hydrogen_bonds_given_to_the_outer_waters": 12, "hydrogen_bonds_taken_from_them": 1, "ωB97M-V_charge_on_them_e": 1.03, "B3LYP-D4_bonds_to_the_centre_Å": {"H₂O": [1.981, 1.985, 1.989, 1.994, 2.031, 2.034]}, "ωB97M-V_chemical_potential_less_that_with_no_outer_waters_kJ_per_mol": -91.6}, {"hydrogen_bonds_given_to_the_outer_waters": 12, "hydrogen_bonds_taken_from_them": 2, "ωB97M-V_charge_on_them_e": 1.04, "B3LYP-D4_bonds_to_the_centre_Å": {"H₂O": [1.981, 1.982, 1.991, 1.997, 2.013, 2.026]}, "ωB97M-V_chemical_potential_less_that_with_no_outer_waters_kJ_per_mol": -92.7}, {"hydrogen_bonds_given_to_the_outer_waters": 12, "hydrogen_bonds_taken_from_them": 1, "ωB97M-V_charge_on_them_e": 1.04, "B3LYP-D4_bonds_to_the_centre_Å": {"H₂O": [1.988, 1.988, 1.991, 1.993, 2.008, 2.031]}, "ωB97M-V_chemical_potential_less_that_with_no_outer_waters_kJ_per_mol": -103.5}]}, {"species": "C₂H₆O₂", "spin": "singlet", "the_ligands'_movable_protons_are_on": {"alcohol O": 2}, "most_positive_proton": {"on": "O", "ωB97M-V_charge_e": 0.4, "B3LYP-D4_bond_length_Å": 0.97}, "ωB97M-V_most_negative_donor's_charge_e": -0.66, "ωB97M-V_levels_eV": {"highest filled": -10.149, "lowest empty": 1.141}, "ωB97M-V_dipole_D": 3.26, "ωB97M-V_SMD_solvation_energy_kJ_per_mol": -40.4, "CCSD_T1_diagnostic": 0.0103, "B3LYP-D4_zero_point_energy_kJ_per_mol": 222.2, "symmetry_number": 1, "searched": {"relaxations by the learned potential": 132, "constitutions ranked by DFT": 1, "forms that DFT began to relax": 4}, "its_clusters_with_outer_waters": [{"hydrogen_bonds_given_to_the_outer_waters": 2, "hydrogen_bonds_taken_from_them": 3, "ωB97M-V_charge_on_them_e": -0.06, "ωB97M-V_chemical_potential_less_that_with_no_outer_waters_kJ_per_mol": 10.6}, {"hydrogen_bonds_given_to_the_outer_waters": 2, "hydrogen_bonds_taken_from_them": 3, "ωB97M-V_charge_on_them_e": -0.03, "ωB97M-V_chemical_potential_less_that_with_no_outer_waters_kJ_per_mol": 19.2}, {"hydrogen_bonds_given_to_the_outer_waters": 2, "hydrogen_bonds_taken_from_them": 3, "ωB97M-V_charge_on_them_e": -0.04, "ωB97M-V_chemical_potential_less_that_with_no_outer_waters_kJ_per_mol": 11.1}]}, {"species": "[Ga(C₂H₆O₂)(H₂O)₄]³⁺", "spin": "singlet", "coordination_number": 6, "shape": "octahedral", "opposite_each_other": ["H₂O and H₂O", "H₂O and alcohol OH of C₂H₆O₂", "H₂O and alcohol OH of C₂H₆O₂"], "bonds_to_the_centre": [{"donor": "alcohol OH of C₂H₆O₂", "B3LYP-D4_lengths_Å": [2.008, 2.02], "ωB97M-V_bond_orders": [0.39, 0.38]}, {"donor": "H₂O", "B3LYP-D4_lengths_Å": [1.981, 1.981, 1.993, 2.0], "ωB97M-V_bond_orders": [0.42, 0.42, 0.4, 0.41]}], "ωB97M-V_charges_e": {"Ga": 1.42, "C₂H₆O₂": 0.53, "H₂O, on average": 0.26}, "the_ligands'_movable_protons_are_on": {"alcohol O, bound to the centre": 2}, "most_positive_proton": {"on": "O", "ωB97M-V_charge_e": 0.462, "B3LYP-D4_bond_length_Å": 0.975}, "ωB97M-V_levels_eV": {"highest filled": -12.084, "lowest empty": 0.098}, "ωB97M-V_dipole_D": 8.44, "ωB97M-V_SMD_solvation_energy_kJ_per_mol": -1921.7, "CCSD_T1_diagnostic": 0.0103, "B3LYP-D4_zero_point_energy_kJ_per_mol": 501.1, "symmetry_number": 2, "searched": {"relaxations by the learned potential": 176, "constitutions ranked by DFT": 7, "forms that DFT began to relax": 8}, "other_forms": [{"form": "[Ga(C₂H₆O₂)(H₂O)₅]³⁺", "spin": "singlet", "shape": "octahedral", "donors": {"alcohol OH of C₂H₆O₂": 1, "H₂O": 5}, "the_ligands'_movable_protons_are_on": {"alcohol O": 1, "alcohol O, bound to the centre": 1}, "free_energy_above_it_with_no_outer_waters_kJ_per_mol": {"ωB97M-V": -6.5, "PBE0-D3(BJ)": -10.7, "r²SCAN-D4": -11.3, "LC-ωPBE-D3(BJ)": -4.4}}], "B3LYP-D4_harmonic_wavenumbers_cm⁻¹": "72 88 117 123 144 163 169 179 187 198 202 208 226 264 298 324 361 409 419 427 438 481 491 504 506 521 582 613 765 769 773 783 866 892 994 1043 1086 1179 1225 1279 1355 1377 1432 1446 1463 1592 1596 1599 1601 3091 3116 3167 3194 3698 3703 3708 3713 3715 3730 3768 3778 3779 3784", "B3LYP-D4_atoms_Å": "Ga 0.000 0.000 0.000; O -1.180 0.969 1.323; C -0.518 2.132 1.900; C 0.936 1.782 2.135; O 1.380 1.147 0.902; H -0.625 2.934 1.160; H -1.022 2.408 2.833; H 1.059 1.069 2.962; H 1.537 2.684 2.308; O -1.574 -0.939 -0.751; O -0.304 1.479 -1.300; O 0.304 -1.478 1.312; O 1.330 -0.805 -1.227; H 1.521 -1.756 -1.134; H -1.419 -1.815 -1.152; H 0.470 2.015 -1.549; H 1.178 -1.511 1.742; H 0.097 -2.383 1.016; H -0.774 1.251 -2.122; H -1.538 0.389 2.019; H -2.357 -1.023 -0.176; H 1.240 -0.617 -2.179; H 2.283 0.790 0.976", "forms_compared_with_outer_waters": {"about": "Each is from its own search, and as DFT left it. Their free energies are by ωB97M-V and the learned potential's vibrations, and are unsure by about 10 kJ/mol. ", "forms": [{"form": "[Ga(C₂H₆O₂)(H₂O)₄]³⁺", "spin": "singlet", "shape": "octahedral", "donors": {"alcohol OH of C₂H₆O₂": 2, "H₂O": 4}, "the_ligands'_movable_protons_are_on": {"alcohol O, bound to the centre": 2}, "free_energy_kJ_per_mol": 0}, {"form": "[Ga(C₂H₆O₂)(H₂O)₅]³⁺", "spin": "singlet", "shape": "octahedral", "donors": {"alcohol OH of C₂H₆O₂": 1, "H₂O": 5}, "the_ligands'_movable_protons_are_on": {"alcohol O": 1, "alcohol O, bound to the centre": 1}, "free_energy_kJ_per_mol": 12}]}, "its_clusters_with_outer_waters": [{"hydrogen_bonds_given_to_the_outer_waters": 10, "hydrogen_bonds_taken_from_them": 1, "ωB97M-V_charge_on_them_e": 0.95, "B3LYP-D4_bonds_to_the_centre_Å": {"alcohol OH of C₂H₆O₂": [2.01, 2.025], "H₂O": [1.959, 1.975, 1.998, 2.022]}, "ωB97M-V_chemical_potential_less_that_with_no_outer_waters_kJ_per_mol": -96.7}], "the_first_cluster's_B3LYP-D4_atoms_Å": "Ga 0.000 0.000 0.000; O -1.407 1.078 0.980; C -0.832 2.252 1.593; C 0.535 1.889 2.140; O 1.212 1.177 1.089; H -0.753 3.018 0.811; H -1.497 2.608 2.390; H 0.450 1.239 3.024; H 1.106 2.792 2.397; O -1.362 -0.966 -1.024; O 0.060 1.399 -1.392; O 0.022 -1.338 1.484; O 1.500 -0.995 -0.922; H 1.669 -1.890 -0.551; H -1.165 -1.900 -1.264; H 0.932 1.893 -1.474; H 0.925 -1.629 1.790; H -0.508 -2.171 1.335; H -0.217 1.134 -2.320; H -1.951 0.564 1.673; H -2.352 -0.868 -0.823; H 1.306 -1.162 -1.894; H 2.134 0.836 1.383; O 2.486 -2.195 2.111; H 2.582 -2.807 1.353; H 2.632 -2.729 2.907; O 2.377 2.659 -1.579; H 2.551 3.001 -2.469; H 3.043 1.944 -1.439; O -0.535 0.695 -3.865; H -0.146 -0.210 -3.843; H -1.481 0.568 -4.037; O 1.977 -3.703 -0.298; H 1.684 -4.438 0.266; H 2.730 -4.053 -0.801; O -1.407 -3.551 1.032; H -1.214 -3.704 0.081; H -1.131 -4.357 1.496; O -0.512 -3.514 -1.648; H -0.817 -4.305 -2.119; H 0.393 -3.709 -1.317; O -3.888 -0.713 -0.516; H -4.440 -1.043 -1.241; H -4.020 -1.347 0.231; O -3.780 -2.363 1.634; H -2.990 -2.923 1.437; H -4.454 -2.947 2.011; O -2.854 -0.073 2.772; H -2.335 -0.286 3.562; H -3.211 -0.938 2.449; O 3.925 0.455 -0.986; H 3.166 -0.160 -1.072; H 4.620 0.109 -1.566; O 0.780 -1.659 -3.379; H 1.429 -2.044 -3.990; H 0.238 -2.408 -3.050; O 3.526 0.321 1.743; H 3.923 0.338 0.844; H 3.317 -0.626 1.914"}], "run_times": ["a search by a learned potential (OrbMol-v2, with a cheap continuum), with single points by B3LYP-D4 in C-PCM water in PySCF, 3 runs (3 to 22 atoms): 18 to 231 s each on 8 vCPUs (AMD EPYC).", "relaxation of the likeliest forms by B3LYP-D4 in C-PCM water, in PySCF, 2 runs (19 to 26 atoms): 287 to 861 s each on 8 vCPUs (AMD EPYC, Intel Xeon).", "a search by a learned potential (OrbMol-v2, with a cheap continuum), with single points and forces by B3LYP-D4 in C-PCM water in PySCF, 2 runs (22 to 29 atoms): 124 to 399 s each on 8 vCPUs (AMD EPYC, Intel Xeon).", "relaxation of the likeliest forms by B3LYP-D4 in C-PCM water, in PySCF, 2 runs (3 to 10 atoms): 17 to 72 s each on 4 vCPUs (AMD EPYC).", "vibrations by B3LYP-D4 in C-PCM water, in PySCF, 2 runs (3 to 10 atoms): 5 to 59 s each on 4 vCPUs (AMD EPYC).", "def2-TZVPD single points in PySCF, in four functionals in SMD water, and in ωB97M-V also in C-PCM and a vacuum, 11 runs (3 to 26 atoms): 11 to 804 s each on 4 vCPUs (AMD EPYC, Intel Xeon).", "vibrations by B3LYP-D4 in C-PCM water, in PySCF, 3 runs (19 to 26 atoms): 291 to 790 s each on 16 vCPUs (Intel Xeon).", "a search of outer waters by a learned potential (OrbMol-v2, with a cheap continuum), 8 runs (46 to 62 atoms): 451 to 1,301 s each on 32 vCPUs (AMD EPYC, Intel Xeon).", "relaxation with outer waters by B3LYP-D4 in C-PCM water, in PySCF, 8 runs (46 to 62 atoms): 384 to 1,064 s each on 16 vCPUs (AMD EPYC, Intel Xeon).", "vibrations with outer waters by B3LYP-D4 in C-PCM water, in PySCF, 12 runs (46 to 59 atoms): 1,143 to 2,632 s each on 32 vCPUs (AMD EPYC, Intel Xeon).", "def2-TZVPD single points in PySCF, in three functionals in SMD water, 6 runs (46 to 55 atoms): 429 to 1,044 s each on 16 vCPUs (AMD EPYC, Intel Xeon).", "def2-TZVPD single points in PySCF, in three functionals in SMD water, 2 runs (59 to 62 atoms): 880 to 1,080 s each on 32 vCPUs (AMD EPYC)."]}